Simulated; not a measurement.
{"formula": "BaPt3GeSb", "space_group": "Cmcm", "property": "Bader charges", "method": {"name": "r²SCAN, with Bader's analysis of the density", "program": "our DFT code", "known_error": "In our tests on over 100 crystals, our DFT code's and VASP's mean charges of an element differed by 0.01 e in the median, and by about 0.3 e at most, in perchlorates, where our DFT code's match a calculation with all the electrons."}, "notes": ["Sites are numbered by element in the order of the structure's list, and are given only where an element's atoms differ by 0.05 e or more.", "A Bader charge is not an oxidation state: in a salt it's usually smaller, and in an alloy it also counts how the atoms share the space.", "Our own script averages the atoms' charges, and gives any maximum of the density on a bond between two like atoms of a non-metal or metalloid to those atoms.", "Electrons between the atoms, as in an electride, count as an atom's unless the density has a maximum there.", "The values leave out spin–orbit coupling."], "values": {"mean_charges_e": {"Ba": 1.46, "Pt": -0.87, "Ge": 0.61, "Sb": 0.54}, "charges_of_unlike_sites_e": {"Pt1": -1.07, "Pt2": -0.77}, "mean_basin_volumes_Å3": {"Ba": 28.5, "Pt": 28.1, "Ge": 15.1, "Sb": 22.5}}, "structure": {"cell": {"a": 6.879, "b": 13.29, "c": 6.575}, "sites": [["Ba", "4c", 0, 0.2307, 0.25], ["Pt", "4c", 0, 0.7362, 0.25], ["Pt", "8e", 0.2056, 0, 0], ["Ge", "4c", 0, 0.9146, 0.25], ["Sb", "4c", 0, 0.544, 0.25]], "relaxed_in": "r²SCAN", "starting_structure": "a calculated one from the Alexandria database"}, "ground_state": {"method": "r²SCAN", "program": "our DFT code", "energy_above_hull_meV_per_atom": 91, "magnetic_order": "none"}, "run_times": {"this_property": ["Our DFT code, r²SCAN single point with Bader charges (12 atoms, 336 k-points): 16 s on 16 vCPUs (Intel Xeon)."]}}